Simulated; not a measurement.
{"material": "amorphous Zr₃₁Ti₂₈Al₂₆Hf₁₅ oxide", "nominal_atomic_percent": {"Al": 9.06, "Hf": 5.23, "O": 65.16, "Ti": 9.76, "Zr": 10.8}, "how_its_cells_were_made": "The learned potential PET-MAD-S 1.6 cooled 6 melts of about 100 atoms (starting temperature 3300 to 4100 K) at 73 to 90 K/ps, with its pressure corrected to DFT's, to 45% of their starting temperature, and then to 300 K in a few ps. VASP, in r²SCAN+rVV10 without spin, then relaxed each glass's atoms and volume at 0 K. Springs kept the hot anions from pairing. So fast a quench leaves more disorder than a real glass has, and the composition may really crystallise or unmix.", "cell": "Number 1 of 6. One cell's values scatter about the glass's.", "atoms_in_the_cell": {"Al": 10, "Hf": 5, "O": 67, "Ti": 10, "Zr": 11}, "structure": {"method": "A learned potential's quench, last relaxed in r²SCAN+rVV10 by our DFT code.", "cubic_cell_side_angstrom": 10.699, "positions_angstrom": {"Al": [[8.35, 5.15, 1.35], [8.2, 10.55, 8.57], [5.17, 2.71, 6.09], [9.41, 10.38, 0.21], [3.23, 5.06, 1.68], [2.92, 9.75, 5.09], [10.62, 6.2, 8.66], [3.08, 8.18, 2.06], [6.28, 2.33, 8.88], [5.9, 2.85, 1.37]], "Hf": [[2.17, 7.1, 6.9], [0.41, 6.73, 2.64], [0.03, 3.45, 2.53], [1.96, 9.23, 9.57], [3.8, 1.2, 3.36]], "O": [[5.07, 7.58, 1.8], [0.99, 7.62, 8.79], [6.86, 4.52, 4.36], [6.54, 6.52, 7.33], [6.88, 2.33, 5.79], [7.16, 9.05, 2.27], [0.15, 1.39, 2.58], [1.26, 8.72, 2.45], [2.34, 5.59, 5.37], [6.65, 1.97, 2.73], [8.92, 6.19, 8.68], [3.46, 8.6, 8.24], [3.29, 4.74, 10.64], [9.11, 1.02, 9.79], [6.4, 4.53, 1.45], [4.08, 7.28, 6.12], [3.23, 0.11, 6.67], [4.83, 4.38, 6.56], [0.07, 2.84, 0.48], [5.65, 7.13, 9.62], [9.44, 10.23, 1.94], [5.37, 9.84, 10.07], [7.33, 9.11, 4.86], [6.64, 0.6, 8.31], [0.73, 0.98, 6.18], [10.05, 10.09, 4.65], [5.87, 1.88, 10.56], [7.86, 2.95, 8.22], [8.16, 9.44, 10.09], [3.48, 8.53, 3.77], [8.74, 3.76, 2.69], [5.78, 6.93, 4.23], [1.56, 8.8, 5.95], [8.57, 6.82, 5.62], [0.45, 5.97, 6.99], [2.42, 2.69, 9.44], [10.38, 2.98, 7.58], [2.44, 0.73, 1.52], [10.61, 5.34, 4.01], [0.45, 10.01, 0.14], [4.22, 2.59, 4.66], [1.84, 4.01, 1.88], [10.17, 5.55, 1.4], [2.29, 3.33, 7.0], [3.42, 6.02, 8.2], [4.24, 2.37, 1.71], [4.65, 10.5, 4.7], [4.87, 10.44, 2.17], [5.72, 4.1, 9.13], [4.74, 2.07, 7.76], [0.83, 10.45, 8.31], [9.17, 4.08, 5.69], [2.36, 6.56, 1.93], [9.07, 1.79, 4.65], [3.17, 0.29, 9.3], [7.55, 6.64, 0.44], [2.04, 0.25, 4.02], [0.84, 2.95, 4.37], [8.71, 8.99, 7.47], [4.38, 5.12, 2.99], [8.32, 4.21, 10.49], [3.04, 9.05, 0.52], [9.05, 0.66, 7.15], [9.61, 7.84, 3.29], [7.9, 6.15, 2.84], [5.88, 8.9, 7.23], [0.51, 4.75, 9.5]], "Ti": [[7.49, 8.04, 6.45], [4.94, 7.32, 7.9], [1.6, 3.8, 10.62], [0.17, 1.14, 4.43], [8.58, 5.44, 4.5], [8.69, 2.4, 6.59], [8.72, 9.32, 3.39], [6.05, 6.06, 2.57], [7.57, 2.8, 3.97], [0.98, 10.45, 1.92]], "Zr": [[10.49, 9.85, 6.65], [9.58, 3.04, 9.49], [4.22, 0.52, 0.45], [6.52, 8.46, 0.35], [7.17, 5.66, 9.32], [5.55, 9.0, 3.64], [2.06, 1.38, 7.71], [3.79, 4.11, 8.51], [4.36, 5.56, 5.04], [4.8, 10.41, 8.03], [0.72, 4.22, 5.98]]}}, "density": {"method": "The volume that VASP's r²SCAN+rVV10 gave after the learned potential's quench.", "known_error": "It was 4% from the measured density (root mean square) in 45 oxide glasses and dense films.", "g_per_cm3": 5.04}, "thermal_conductivity": {"method": "Calculated by the harmonic theory of Allen and Feldman, in r²SCAN+rVV10 without spin, by our plane-wave PAW DFT code. That relaxed the cell's atoms again at its volume, to 0.003 eV/Å, and found its force constants by perturbation theory, at 500 eV and Γ. They were interpolated to 4×4×4 wavevectors, with the long-ranged forces of the Born charges. A mode's diffusivity sums its couplings to the others by the heat flux, and we gave that sum's delta function a Gaussian's standard deviation of 1.2 meV, which is four spacings of the lower half of the modes. The modes have Bose–Einstein statistics, and the structure is frozen at every temperature. Anharmonicity, the long free paths of sound waves, any electrons' heat and a film's interfaces are left out.", "known_error": "It usually reads low, and it failed its check on films. For about 55 bulk oxide glasses at room temperature, it gave a median 0.8 of the measured value, and 0.65 to 1.1 for eight in ten. About a quarter of those were measured as diffusivities, which we multiplied by our own heat capacities. For 19 oxide and nitride films the median was 0.8 too, but that range was 0.5 to 1.6, and it predicted the changes between one laboratory's films no better than assuming none. In–Zn and In–Ga–Zn oxides read 0.45 to 0.75, and no oxide of Hf or Zr could be checked. Other temperatures are nearly unchecked, and the cold values can be much lower still, as Si₃N₄'s was at 100 K.", "at_300_k_w_per_m_k": 1.01, "along_x_y_and_z_at_300_k_w_per_m_k": [1.02, 0.947, 1.07], "by_temperature_w_per_m_k": {"100 K": 0.43, "150 K": 0.643, "200 K": 0.806, "250 K": 0.926, "300 K": 1.01, "400 K": 1.13, "500 K": 1.19, "600 K": 1.23}}, "dielectric_response": {"method": "Perturbation theory in r²SCAN+rVV10 by our DFT code, on a shifted 2×2×2 mesh, with the ions' part from the harmonic modes at Γ. One soft mode can dominate that part in a cell.", "known_error": "These weren't themselves checked against measurements. In 356 oxide cells both constants were a median 2% above those of a method in VASP, whose static constant erred by about 25% against measured oxides. That one was 1.6 to 1.8 times too high for five of nine films with much La or Zr, and only 0.4 to 0.6 of the four highest measured constants, those of Nb₂O₅, SrTa₂O₆, LaLuO₃ and a bismuth borate.", "electronic_dielectric_constant": 4.34, "static_dielectric_constant": 18.7, "mean_born_charges_e": {"Al": 3.13, "Hf": 4.84, "O": -2.39, "Ti": 4.85, "Zr": 5.11}}, "run_times": ["r²SCAN+rVV10 relaxation, perturbation theory with a field and Allen–Feldman sums in our DFT code (103 atoms): 681 s on 16 vCPUs (AMD EPYC)."]}